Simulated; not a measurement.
{"material": "perovskite CaTiO₃ with 1 Bi for Ca and 1 Li for Ca in 8 formula units, in the lowest arrangement found, stress-free", "wanted": "its permittivity, soft modes and gap, as a capacitor's dielectric", "series": ["perovskite ATiO₃ with 1 Bi for A and 1 Li for A in 8 formula units, in the lowest arrangement found, stress-free: A changes", "perovskite CaTiO₃ with 1 M for Ca and 1 Li for Ca in 8 formula units, in the lowest arrangement found, stress-free: M changes", "perovskite CaTiO₃ with 1 Bi for Ca and 1 M for Ca in 8 formula units, in the lowest arrangement found, stress-free: M changes", "perovskite CaTiO₃ with 1 Bi for Ca in 8 formula units, made neutral, in the lowest arrangement found, stress-free: what makes it neutral changes"], "method": "Plane-wave PAW DFT in VASP 6.6.1 (a patched build, r10), at 0 K and without spin, in a neutral periodic cell, Ca₆BiLiTi₈O₂₄. It has a cutoff of 600 eV, mostly the GW potentials, a correction for Pulay stress, and 8 k-points, moved a quarter of a step off Γ. The learned potential PET-MAD relaxed all 3 distinct arrangements of the added and missing atoms. It then searched for distortions from 40 shaken starts, and PBEsol relaxed its lowest 3 minima and went on from the lowest. Each functional relaxed the atoms and the lattice itself, and went on downhill wherever a vibration at Γ was unstable, alone or with a strain, whose stiffness was taken from the learned potential. So only distortions with this cell's period were tried. Force constants are by central differences: along all 117 directions in PBEsol, and along the soft and polar ones (18 in r²SCAN+rVV10 and 21 in the LDA) in the others, with PBEsol's between the rest. Optical permittivities and Born charges are by perturbation theory, which VASP doesn't have for meta-GGAs. So each permittivity that is labelled r²SCAN+rVV10 has that functional's structure and forces, but PBEsol's optical part and Born charges on that structure. For fields of 1 MV/cm, the atoms are relaxed at fixed strain under the field's forces on their zero-field Born charges, with the symmetry that the field leaves. Gaps are on a finer mesh through Γ. A hybrid's is for the r²SCAN+rVV10 structure, as PBEsol's gap there plus the hybrid's change from it on a coarse mesh. The dielectric-dependent hybrid is PBE0 with its share of exact exchange set to 1 over PBEsol's mean optical permittivity there.", "definitions": "Permittivities are relative and at fixed strain, for one domain with classical ions at 0 K, and have no part from moving walls, hopping defects or carriers. a, b and c are the conventional axes of the ideal perovskite structure, as this cell deforms them. Where it shears them, values along a, b and c are along the three perpendicular directions that lie nearest to them. A mean is a third of the trace. A numerical range is for every force constant being 0.1 eV/Å² stiffer or softer, and a permittivity is given as over a value where a direction that carries a dipole is too flat to resolve. The permittivity between two fields is the change in electric displacement over the change in field, each applied to the relaxed cell. An axis's soft mode is the lowest transverse vibration that gives at least a tenth of the ions' permittivity along it, or else the one that gives most. Where several give about a tenth, a slight change in the forces can change which that is. A negative frequency is an imaginary one. A polar distortion is one that allows a polarisation which the ions on their ideal sites wouldn't, and may be only a dopant's off-centring. Shifts are from the nearest ideal sites, less the anions' mean shift. Their polarisation has no part from the electrons, and includes that of the atoms that move around a dopant or vacancy, which isn't ferroelectricity. Space groups hold within 0.012 Å, and coordinations are Hoppe's effective ones. A cell's framework is the bonds of the cations on Ti's sites, up to 1.3 times each one's mean length. The cell counts as its phase while it keeps most of the ideal framework's bonds, gains few others, and keeps roughly its shape, so it may be tilted, distorted, or rebuilt around a dopant.", "known_errors": ["Against measurements, where the first method is judged by marks that were set beforehand. In these checks alone, a cell with any polar distortion counts as having a 1/ε of 0, since none of the measured crystals is ferroelectric.", "1/ε of titanates and KTaO₃ at room temperature, in r²SCAN+rVV10, PBEsol and the LDA: 5 values are off by a mean 46%, 61% and 32%, or with signs −43%, −61% and −12% (mark 20%). That misses. Scored again afterwards, with each polar cell's own permittivity: 5 values are off by a mean 36%, 42% and 32%, or with signs −33%, −41% and −12%.", "1/ε of rutile, titanates and BaZrO₃ under 50 K, in r²SCAN+rVV10, PBEsol and the LDA: 6 values are off by a mean 32%, 49% and 31%, or with signs −27%, −49% and −2.7% (mark 20%). That misses.", "1/ε between undoped oxides or their axes, in r²SCAN+rVV10, PBEsol and the LDA: 20 changes are off by 23%, 24% and 26% of their mean size (mark 50%); the sign is right in 20, 20 and 20 of 20 (mark 80%). That passes. Scored again afterwards, with each polar cell's own permittivity: 20 changes are off by 24%, 26% and 26% of their mean size; the sign is right in 20, 19 and 20 of 20.", "1/ε with doping or alloying, in rutile, perovskites and MgO, where Al in rutile has only a sign, in r²SCAN+rVV10, PBEsol and the LDA: 7 changes are off by 132%, 122% and 136% of their mean size (mark 50%); the sign is right in 8, 5 and 7 of 10 (mark 80%). That misses. Scored again afterwards, with each polar cell's own permittivity: 7 changes are off by 62%, 72% and 63% of their mean size; the sign is right in 8, 6 and 7 of 10.", "Whether a crystal, alloy or strained film is ferroelectric when cold, in r²SCAN+rVV10, PBEsol and the LDA: it's right in 17, 15 and 17 of 19 (mark 80%). That passes.", "SrTiO₃'s permittivity between ±1 MV/cm at room temperature, from a fit that is probably extrapolated, and which of two directions in rutile a field lowers more, in r²SCAN+rVV10, PBEsol and the LDA: 1 value is off by 39%, 54% and 17%, or with signs 39%, 54% and 17% (mark 30%); the sign is right in 1, 1 and 1 of 1 (mark 100%). That misses.", "Undoped oxides' soft modes at room temperature, in r²SCAN+rVV10, PBEsol and the LDA: 11 values are off by a mean 17%, 27% and 15%, or with signs −14%, −27% and −9% (mark 15%). That misses.", "Undoped oxides' lattice constants at room temperature, in r²SCAN+rVV10, PBEsol and the LDA: 12 values are off by a mean 0.2%, 0.3% and 1.2%, or with signs −0.2%, −0.3% and −1.2% (mark 0.5%). That passes.", "Undoped oxides' optical permittivity, which for the first method is PBEsol's on its structure, in r²SCAN+rVV10, PBEsol and the LDA: 7 values are off by a mean 15%, 16% and 15%, or with signs 15%, 16% and 15% (mark 10%). That misses.", "Undoped oxides' gaps, mostly optical ones, in HSE06, the dielectric-dependent hybrid, r²SCAN+rVV10, PBEsol and the LDA: 18 values are off by a mean 8%, 6%, 29%, 42% and 40%, or with signs −2.6%, 3.0%, −29%, −42% and −40% (mark 10%); 11 changes are off by 38%, 20%, 38%, 48% and 43% of their mean size (mark 50%); the sign is right in 10, 11, 10, 9 and 10 of 11 (mark 80%). That passes.", "Undoped CaTiO₃'s permittivity in r²SCAN+rVV10 is about 290 to 590 along its axes, against a measured 170 at room temperature (quoted by Železný and others).", "A ferroelectric cell's permittivity is that of one frozen domain. So a dopant or strain that makes it more polar can lower it here, and yet raise it at room temperature, by bringing the Curie point nearer. No such permittivity has a check against measurements.", "A finer k-mesh moved a soft mode's force constant by up to 0.1 eV/Å² in rutile, anatase and SrTiO₃, which is about 3% of a permittivity of 100, and 30% of one of 1,000. Equivalent axes can differ by as much. Four cases were repeated whole on finer meshes, which moved their gaps by under 1%.", "In the first 63 repeats in Quantum ESPRESSO, with other potentials, PBEsol's 1/ε differed by a median 3%. Soft crystals differed more: KTaO₃'s permittivity was about 330 here and 2,500 there, and BaO's 109 and 75.", "A doped cell is one arrangement, and not an average over them. So the arrangement, and the cell's shape, can decide the sign of a change, and of a trend with the share.", "The learned potential slightly favours polar forms. Of the first 135 cells that were searched again from another seed, two ended lower, by 1 and 4 meV per formula unit. "], "doubts": ["Some of these results are doubtful; see the notes after them."], "static_permittivity_along_a_b_c": {"r²SCAN+rVV10": [139, 180, 56.0], "PBEsol": [149, 191, 54.8], "LDA": [131, 122, 57.0]}, "mean_static_permittivity": {"r²SCAN+rVV10": 125, "PBEsol": 132, "LDA": 104}, "principal_static_permittivities": {"r²SCAN+rVV10": [52.7, 142, 180], "PBEsol": [51.8, 152, 191], "LDA": [56.3, 122, 132]}, "optical_permittivity_along_a_b_c": {"PBEsol on the r²SCAN+rVV10 structure": [6.33, 6.38, 6.11], "PBEsol": [6.32, 6.38, 6.09], "LDA": [6.44, 6.46, 6.23]}, "along b (the most polarisable axis in PBEsol)": {"static_permittivity's_numerical_range": {"r²SCAN+rVV10": [165, 198], "PBEsol": [176, 211], "LDA": [116, 129]}, "permittivity_between_fields_of_±1_MV_per_cm": {"r²SCAN+rVV10": 147, "PBEsol": 151, "LDA": 113}, "polarisation_gained_in_each_field_uC_per_cm2": {"r²SCAN+rVV10": [12.96, 12.96], "PBEsol": [13.32, 13.32], "LDA": [9.93, 9.93]}, "energy_stored_in_each_field_J_per_cm3": {"r²SCAN+rVV10": [5.91, 5.91], "PBEsol": [5.98, 5.98], "LDA": [4.78, 4.78]}}, "soft_mode_along_a_b_c_per_cm": {"r²SCAN+rVV10": [68, 56, 68], "PBEsol": [70, 61, 70], "LDA": [123, 72, 210]}, "its_share_of_the_ions'_permittivity": {"r²SCAN+rVV10": [0.16, 0.35, 0.13], "PBEsol": [0.16, 0.29, 0.11], "LDA": [0.4, 0.16, 0.24]}, "the_cell's_lowest_and_highest_optical_vibration_per_cm": {"PBEsol": [61, 797]}, "gap_eV": {"r²SCAN+rVV10": 2.5, "PBEsol": 2.17, "LDA": 2.07, "HSE06": 3.5, "dielectric-dependent hybrid": 3.48}, "dielectric-dependent_hybrid's_share_of_exact_exchange": 0.159, "space_group": {"r²SCAN+rVV10": "Pm, with a polar distortion", "PBEsol": "Pm, with a polar distortion", "LDA": "Pm, with a polar distortion"}, "a_b_c_A": {"r²SCAN+rVV10": [3.804, 3.802, 3.838], "PBEsol": [3.8, 3.795, 3.839], "LDA": [3.763, 3.762, 3.794]}, "angles_deg": {"r²SCAN+rVV10": [90.0, 91.3, 90.0], "PBEsol": [90.0, 91.4, 90.0], "LDA": [90.0, 91.4, 90.0]}, "volume_per_formula_unit_A3": {"r²SCAN+rVV10": 55.5, "PBEsol": 55.34, "LDA": 53.69}, "mean_polar_shift_of_Ti_along_a_b_c_A": {"r²SCAN+rVV10": [-0.051, 0.0, 0.108], "PBEsol": [-0.051, 0.0, 0.111], "LDA": [-0.034, 0.0, 0.091]}, "polarisation_of_the_ions'_shifts_by_formal_charges_uC_per_cm2": {"r²SCAN+rVV10": 23.1, "PBEsol": 23.8, "LDA": 20.3}, "mean_angle_at_the_anions_that_join_octahedra_deg": {"r²SCAN+rVV10": 152.8, "PBEsol": 152.5, "LDA": 152.1}, "what_explains_them_in_r²SCAN+rVV10": {"by_element": {"Ca": {"mean_bond_A": 2.457, "shortest_bond_A": 2.295, "coordination": 7.6, "largest_shift_A": 0.34, "mean_PBEsol_born_charge_along_a_b_c_e": [2.41, 2.46, 2.56]}, "Bi": {"mean_bond_A": 2.452, "shortest_bond_A": 2.293, "coordination": 7.7, "largest_shift_A": 0.36, "mean_PBEsol_born_charge_along_a_b_c_e": [5.04, 4.72, 4.58]}, "Li": {"mean_bond_A": 2.078, "shortest_bond_A": 2.043, "coordination": 3.9, "largest_shift_A": 0.65, "mean_PBEsol_born_charge_along_a_b_c_e": [1.31, 1.14, 1.12]}, "Ti": {"mean_bond_A": 1.945, "shortest_bond_A": 1.841, "coordination": 5.7, "largest_shift_A": 0.18, "mean_PBEsol_born_charge_along_a_b_c_e": [6.64, 6.74, 6.24]}, "O": {"largest_shift_A": 0.53, "mean_PBEsol_born_charge_along_a_b_c_e": [-3.08, -3.11, -2.96]}}, "framework's_bonds": {"ideal": 48, "lost": 0, "new": 0}, "valence_edge": {"over_the_mean_potential_at_the_oxygen_cores_eV": 122.4, "elements'_shares": {"O": 0.79, "Bi": 0.17}}, "conduction_edge": {"over_the_mean_potential_at_the_oxygen_cores_eV": 124.9, "elements'_shares": {"Ti": 0.95}}}, "changes": {"from": "perovskite CaTiO₃, stress-free", "1000 over the mean static permittivity": {"r²SCAN+rVV10": 6.0, "PBEsol": 7.4, "LDA": 4.5, "methods_agree_on_the_sign": "yes", "note": "In PBEsol this change is only an estimate, since a direction in the cell that it's compared with is too flat to resolve. With a force constant of 0.02 eV/Å² there, 1000 over that cell's permittivity is 0.2, but it could be from 0 to 0.9."}, "the permittivity between fields of ±1 MV/cm along the most polarisable axis": {"r²SCAN+rVV10": -44.0, "PBEsol": -57.0, "LDA": -36.0, "methods_agree_on_the_sign": "yes"}, "the gap, in eV": {"r²SCAN+rVV10": -0.34, "PBEsol": -0.26, "LDA": -0.35, "HSE06": -0.47, "dielectric-dependent hybrid": -0.38, "methods_agree_on_the_sign": "yes"}}, "r²SCAN+rVV10_structure": {"cell_A": [[7.607, 0.0, -0.084], [0.0, 7.605, 0.0], [-0.084, 0.0, 7.675]], "fractional_positions": {"Ca": "0.9713 0.0000 0.0132; 0.0267 0.5000 0.9801; 0.0188 0.5000 0.4803; 0.4826 0.0000 0.0318; 0.4756 0.0000 0.5185; 0.5224 0.5000 0.4875", "Bi": "0.9762 0.0000 0.5304", "Li": "0.4597 0.5000 0.0651", "Ti": "0.2443 0.2488 0.2530; 0.2593 0.2543 0.7628; 0.2443 0.7512 0.2530; 0.2593 0.7457 0.7628; 0.7444 0.2561 0.2506; 0.7407 0.2561 0.7621; 0.7444 0.7439 0.2506; 0.7407 0.7439 0.7621", "O": "0.2987 0.2949 0.9976; 0.0013 0.2941 0.2028; 0.2188 0.0000 0.1960; 0.2116 0.2130 0.4931; 0.0058 0.2111 0.7859; 0.3006 0.0000 0.7792; 0.2987 0.7051 0.9976; 0.0013 0.7059 0.2028; 0.2859 0.5000 0.2909; 0.2116 0.7870 0.4931; 0.0058 0.7889 0.7859; 0.2099 0.5000 0.7157; 0.7160 0.2007 0.9938; 0.5021 0.2047 0.2851; 0.8016 0.0000 0.2755; 0.7946 0.2895 0.4912; 0.5035 0.2783 0.6933; 0.7286 0.0000 0.6954; 0.7160 0.7993 0.9938; 0.5021 0.7953 0.2851; 0.6900 0.5000 0.2128; 0.7946 0.7105 0.4912; 0.5035 0.7217 0.6933; 0.7867 0.5000 0.7852"}}, "notes_on_the_results": {"doubts": ["In r²SCAN+rVV10, PBEsol and the LDA the cell is polar, so its permittivity may be a frozen ferroelectric's, and far from that at room temperature."]}, "run_times": ["a search with the learned potential PET-MAD (40 atoms): 220 s on 16 vCPUs (AMD EPYC).", "PBEsol relaxation in VASP, 4 runs (40 atoms): 227 to 513 s each on 32 vCPUs (AMD EPYC, Intel Xeon).", "PBEsol forces on displaced atoms in VASP, 8 runs (40 atoms): 1,180 to 1,710 s each on 32 vCPUs (AMD EPYC, Intel Xeon).", "r²SCAN+rVV10 relaxation in VASP (40 atoms): 1,102 s on 32 vCPUs (AMD EPYC).", "PBEsol permittivity and Born charges by perturbation theory in VASP, 2 runs (40 atoms): 1,714 to 2,014 s each on 32 vCPUs (AMD EPYC).", "r²SCAN+rVV10 forces on displaced atoms in VASP, 5 runs (40 atoms): 837 to 1,473 s each on 32 vCPUs (AMD EPYC, Intel Xeon).", "r²SCAN+rVV10 relaxation under constant forces in VASP, 2 runs (40 atoms): 835 to 1,242 s each on 32 vCPUs (AMD EPYC, Intel Xeon).", "r²SCAN+rVV10 levels on a fine mesh in VASP (40 atoms): 1,021 s on 32 vCPUs (Intel Xeon).", "PBEsol relaxation under constant forces in VASP (40 atoms): 655 s on 32 vCPUs (AMD EPYC).", "PBEsol levels on a fine mesh in VASP, 2 runs (40 atoms): 295 to 317 s each on 32 vCPUs (Intel Xeon).", "LDA relaxation in VASP (40 atoms): 504 s on 32 vCPUs (AMD EPYC).", "LDA forces on displaced atoms in VASP, 4 runs (40 atoms): 204 to 1,069 s each on 32 vCPUs (AMD EPYC, Intel Xeon).", "LDA permittivity and Born charges by perturbation theory in VASP (40 atoms): 2,319 s on 32 vCPUs (AMD EPYC).", "LDA relaxation under constant forces in VASP (40 atoms): 380 s on 32 vCPUs (AMD EPYC).", "LDA levels on a fine mesh in VASP (40 atoms): 723 s on 32 vCPUs (Intel Xeon).", "HSE06 single point in VASP (40 atoms): 1,268 s on 32 vCPUs (AMD EPYC).", "dielectric-dependent hybrid single point in VASP (40 atoms): 1,010 s on 32 vCPUs (Intel Xeon)."]}